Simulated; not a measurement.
{"material": "amorphous Ge₃₀Te₃₈Se₃₂", "nominal_atomic_percent": {"Ge": 30.0, "Se": 32.0, "Te": 38.0}, "how_its_cells_were_made": "A learned potential (a NEP) cooled 6 melts of about 100 atoms (starting temperature 1200 K) at 0.7 K/ps, under 0.3 GPa, and another, PET-MAD, annealed them. VASP, in r²SCAN+rVV10 without spin, then relaxed each glass's atoms and volume at 0 K. The melts were cooled under a load, which was chosen to bring six trial glasses near their measured densities. So fast a quench leaves more disorder than a real glass has, and the composition may really crystallise or unmix.", "cell": "Number 6 of 6. One cell's values scatter about the glass's.", "atoms_in_the_cell": {"Ge": 30, "Se": 32, "Te": 38}, "structure": {"method": "A learned potential's quench, last relaxed in r²SCAN+rVV10 by our DFT code.", "cubic_cell_side_angstrom": 14.707, "positions_angstrom": {"Ge": [[7.06, 1.17, 3.39], [9.08, 9.36, 14.14], [13.68, 4.35, 4.15], [2.89, 8.62, 7.6], [5.4, 9.52, 14.47], [11.12, 4.79, 6.88], [14.69, 1.62, 11.06], [9.93, 12.43, 7.1], [6.27, 8.46, 6.86], [4.37, 9.06, 3.94], [1.87, 1.54, 8.17], [14.51, 12.69, 9.49], [5.04, 6.48, 6.05], [0.67, 8.7, 13.22], [12.17, 7.29, 5.34], [3.92, 10.14, 1.74], [7.73, 1.8, 0.03], [1.6, 10.99, 1.36], [3.68, 13.9, 1.86], [5.1, 0.86, 7.51], [4.2, 2.22, 1.22], [0.19, 1.71, 2.33], [14.6, 7.97, 2.43], [11.02, 1.9, 1.87], [10.84, 8.48, 2.4], [2.81, 0.01, 9.92], [11.5, 0.97, 5.6], [8.48, 12.24, 10.81], [7.46, 7.85, 10.54], [7.16, 3.83, 7.84]], "Se": [[12.97, 3.26, 1.75], [12.54, 6.84, 1.96], [9.93, 2.82, 14.7], [12.14, 6.8, 7.69], [4.3, 6.69, 3.79], [1.19, 3.36, 3.82], [9.37, 6.46, 11.36], [7.79, 14.61, 1.43], [10.71, 14.64, 7.59], [11.28, 9.37, 4.58], [8.92, 7.17, 2.23], [10.64, 5.54, 4.69], [3.99, 1.06, 3.32], [11.75, 14.32, 1.78], [4.89, 9.46, 8.55], [9.57, 3.76, 8.31], [5.08, 12.13, 2.47], [0.95, 9.11, 8.91], [3.1, 6.23, 7.44], [1.39, 13.3, 1.95], [13.75, 0.23, 9.38], [5.15, 0.12, 9.77], [6.47, 4.63, 5.7], [4.42, 0.25, 14.57], [14.34, 10.34, 2.55], [6.49, 9.73, 4.85], [7.37, 1.49, 7.27], [3.72, 2.73, 7.22], [6.95, 1.49, 12.58], [7.39, 10.46, 0.66], [2.16, 12.43, 9.74], [10.8, 10.31, 0.86]], "Te": [[13.02, 2.14, 12.93], [11.63, 10.58, 7.87], [10.57, 13.3, 13.59], [7.86, 4.1, 11.7], [5.86, 4.79, 9.96], [11.37, 3.15, 10.99], [13.33, 12.49, 13.42], [1.43, 14.47, 6.25], [0.06, 7.07, 4.94], [2.05, 0.71, 12.33], [9.38, 6.75, 14.32], [1.75, 7.4, 0.6], [7.16, 13.64, 4.93], [13.21, 14.52, 3.9], [6.32, 3.7, 1.21], [12.83, 8.47, 13.52], [9.68, 2.18, 4.12], [6.54, 12.9, 12.42], [5.96, 7.02, 14.17], [12.98, 2.85, 6.72], [5.02, 10.66, 12.12], [9.4, 9.8, 11.51], [3.11, 3.85, 12.67], [7.64, 12.17, 8.34], [8.49, 7.85, 7.96], [0.62, 3.58, 9.41], [13.06, 11.14, 11.04], [2.37, 9.94, 5.4], [13.91, 11.97, 7.04], [2.11, 3.65, 0.56], [13.07, 5.44, 10.72], [13.27, 5.74, 13.44], [1.0, 7.38, 10.82], [4.11, 13.55, 6.09], [1.53, 11.16, 13.44], [9.52, 12.3, 4.54], [10.22, 14.14, 11.03], [3.75, 6.62, 12.53]]}}, "density": {"method": "The volume that VASP's r²SCAN+rVV10 gave after the learned potential's quench.", "known_error": "It was about 4% under the measured density in 32 chalcogenide glasses and films.", "g_per_cm3": 4.99}, "thermal_conductivity": {"method": "Calculated by the harmonic theory of Allen and Feldman, in r²SCAN+rVV10 without spin, by our plane-wave PAW DFT code. That relaxed the cell's atoms again at its volume, to 0.003 eV/Å, and found its force constants by perturbation theory, at 300 eV and Γ. They were interpolated to 4×4×4 wavevectors, with the long-ranged forces of the Born charges. A mode's diffusivity sums its couplings to the others by the heat flux, and we gave that sum's delta function a Gaussian's standard deviation of 0.33 meV, which is four spacings of the lower half of the modes. The modes have Bose–Einstein statistics, and the structure is frozen at every temperature. Anharmonicity, the long free paths of sound waves, any electrons' heat and a film's interfaces are left out.", "known_error": "It usually reads low, and it failed its check on changes. For about 35 chalcogenide glasses and films at room temperature, it gave a median of about 0.75 of the measured value, and 0.6 to 1.15 for eight in ten. Most bulk selenides read about 0.7, as did Ge₂Sb₂Te₅, the best-measured film, while one laboratory's films and two Te-rich glasses mostly read high. It followed the changes among bulk Ge–Ga–Se glasses, but among like tellurides it did worse than assuming none. Other temperatures are unchecked, and many such glasses soften or crystallise below 600 K.", "cautions": ["Some of these results are doubtful; see the notes after them."], "at_300_k_w_per_m_k": 0.134, "along_x_y_and_z_at_300_k_w_per_m_k": [0.149, 0.127, 0.127], "by_temperature_w_per_m_k": {"100 K": 0.125, "150 K": 0.13, "200 K": 0.133, "250 K": 0.134, "300 K": 0.134, "400 K": 0.135, "500 K": 0.135, "600 K": 0.136}, "notes_on_the_results": {"cautions": ["In this cell, some interpolated modes away from Γ are imaginary, and are left out.", "In this cell, halving or doubling the Gaussian changes the value at 300 K by 10%.", "In this cell, halving or doubling the Gaussian changes the value at 100 K by 11%."]}}, "dielectric_response": {"method": "Perturbation theory in r²SCAN+rVV10 by our DFT code, on one shifted k-point, with the ions' part from the harmonic modes at Γ. One soft mode can dominate that part in a cell.", "known_error": "These weren't checked against measurements, and defect levels in a quenched cell's gap can inflate them. In 99 chalcogenide cells the electronic constant was a median 6% above that of a method in VASP, and the static one 9%. In this cell, the program warned that the k-points may be too few for this response.", "electronic_dielectric_constant": 12.6, "static_dielectric_constant": 21.4, "mean_born_charges_e": {"Ge": 2.18, "Se": -1.54, "Te": -0.43}}, "run_times": ["r²SCAN+rVV10 relaxation, perturbation theory with a field and Allen–Feldman sums in our DFT code (100 atoms): 1,305 s on 16 vCPUs (AMD EPYC)."]}